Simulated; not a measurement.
{"pair": "Sc–Mo", "atomic_numbers": [21, 42], "series": ["Short-range repulsion between Sc and another atom", "Short-range repulsion between Mo and another atom"], "about": "The energy of two neutral atoms as they're pushed together, over that of the separate atoms in the same method. It sets how an ion scatters and slows in plasma etching, sputtering and implantation. Each value is that of the lowest electronic state found with the nuclei at rest. A real collision can be too fast to stay in that state, and can eject electrons, and in a solid the neighbours change the last few eV.", "method": "All-electron calculations in PySCF, spin-unrestricted, with scalar relativity (spin-free X2C), Gaussian nuclei, density fitting and no spin–orbit coupling. The basis is Dyall's uncontracted all-electron triple-zeta one, to which we added even-tempered diffuse functions, and d and f functions in its gaps. It has no counterpoise correction. Of the functionals, r²SCAN is the main one, and only ωB97M-V has a term for dispersion.", "search": "At each distance r²SCAN searched the spins and the numbers of filled σ, π, δ and φ orbitals, in the like double-zeta basis, with real orbitals and the symmetry C2v. It moved one electron at a time, tried the neighbouring distances' configurations and orbitals, and tried opposite spins on the two atoms. The other methods ranked up to twelve of its configurations within 2 eV of its lowest, in that basis. Its own lowest few and each of theirs were then run in the triple-zeta basis, where each method gives its lowest. They all start from r²SCAN's orbitals, so they can miss a state that it puts higher or lacks, as where Hartree–Fock would part the two spins further, or slide into another of the same symmetry. No solution's stability was tested, so one may be a saddle point, and too high. For each free atom, up to eight within 2 eV were run in every method. A d-block atom was also run from every high-spin filling of its s and d orbitals, and of their hybrids. Under about 100 eV, Hartree–Fock then made a like search of its own for the pair, and gives the lower of its two results. MP2 and CCSD(T) weren't run on that search's states.", "correlated_methods": "CCSD(T) is unrestricted MP2 in the triple-zeta basis, plus the difference between CCSD(T) and MP2 in the double-zeta one, without its highest empty orbitals. For the pair it's the lowest over the configurations that are lowest in r²SCAN, ωB97M-V or MP2. A run with an amplitude over 0.6 has broken down, and isn't counted, for the pair or for an atom. CCSD(T) also needs the same Hartree–Fock determinant in both bases. So under 100 eV it isn't given where a jump in the difference between their MP2 correlation energies suggests otherwise, as at about 0.2% of points. MP2 and CCSD(T) correlate the outer 35 of the 63 electrons, and are given only at distances where a gap still lies between those and the rest. In MP2 tests of four heavy pairs that freeze shallow shells, that raised the repulsion by up to 4% at 20 to 110 eV, and by up to 16% at a few eV.", "formulas": "ZBL, Kr–C and Molière aren't calculations of this pair. They're the general screened Coulomb formulas that simulators of sputtering and implantation use, with the last two on Firsov's screening length, as in SDTrimSP's manual (Mutzke et al., report IPP 2019-02).", "numerical_checks": "A sample of 89 pairs was searched again, about twice as widely. Atoms with open d shells are the hardest to search, and there is one such atom in 39 of those pairs, and two in 14. Of the sample's 1845 distances, the second search was over 0.05 eV lower at 5 (at worst by 0.08 eV, for Mg–La at 2.2 Å, or 4% of its energy of 2.11 eV), and the first at 4 (at worst by 0.12 eV, for Br–Zr at 2 Å, or 7.1% of its energy of -1.67 eV). At 24 test geometries of 12 pairs, a much finer grid, exact integrals on the same density, and dropping fewer nearly dependent functions each moved r²SCAN's repulsion by at most 0.004 eV, and at most 0.7%.", "lab_check": "This sort of pair hasn't been checked against measurements, which we have only for pairs of noble gases. Pairs of noble gases missed our check against 26 curves of 14 pairs, which were fitted to the scattering of fast beams between 1954 and 1974, and mostly come from one review (Leonas, Sov. Phys. Usp. 15, 266 (1973)). At the middles of those curves, from 0.4 to 78 eV, r²SCAN's closest approach is off by a mean 5.4% (the mark was 5%, the signed mean is +3.7% and the worst 13%), CCSD(T)'s by 5.4% and the ZBL formula's by 9.7%. In its changes between pairs, of a mean 0.61 Å, r²SCAN is off by 21% (the mark was a third), with the right sign in 219 of the 222 over 0.1 Å.", "doubts": ["Some of these results are doubtful; see the notes after them."], "free_atoms_in_r²SCAN": {"Sc": {"spin": 1, "highest_filled_level_eV": -3.69}, "Mo": {"spin": 6, "highest_filled_level_eV": -4.82}}, "energies_eV": [{"distance_Å": 0.25, "r²SCAN": 9243.8, "LDA": 9222.1, "PBE0": 9239.4, "ωB97M-V": 9244.5, "Hartree–Fock": 9256.2, "ZBL": 9322.7, "Kr–C": 9204.5, "Molière": 9193.6}, {"distance_Å": 0.3, "r²SCAN": 6140.0, "LDA": 6120.5, "PBE0": 6136.5, "ωB97M-V": 6140.9, "Hartree–Fock": 6153.4, "ZBL": 6053.4, "Kr–C": 6020.9, "Molière": 6221.8}, {"distance_Å": 0.35, "r²SCAN": 4181.9, "LDA": 4166.6, "PBE0": 4179.2, "ωB97M-V": 4182.5, "Hartree–Fock": 4192.0, "ZBL": 4102.1, "Kr–C": 4100.9, "Molière": 4406.9}, {"distance_Å": 0.4, "r²SCAN": 2893.3, "LDA": 2881.0, "PBE0": 2891.6, "ωB97M-V": 2893.9, "Hartree–Fock": 2901.8, "MP2": 2896.0, "CCSD(T)": 2897.2, "ZBL": 2874.2, "Kr–C": 2880.6, "Molière": 3223.4}, {"distance_Å": 0.45, "r²SCAN": 2074.6, "LDA": 2063.6, "PBE0": 2073.4, "ωB97M-V": 2074.8, "Hartree–Fock": 2083.4, "MP2": 2075.1, "CCSD(T)": 2077.0, "ZBL": 2068.6, "Kr–C": 2074.1, "Molière": 2413.1}, {"distance_Å": 0.5, "r²SCAN": 1528.3, "LDA": 1518.6, "PBE0": 1527.5, "ωB97M-V": 1528.7, "Hartree–Fock": 1537.4, "MP2": 1528.2, "CCSD(T)": 1530.5, "ZBL": 1521.9, "Kr–C": 1524.2, "Molière": 1837.8}, {"distance_Å": 0.6, "r²SCAN": 875.4, "LDA": 867.6, "PBE0": 874.8, "ωB97M-V": 875.8, "Hartree–Fock": 883.4, "MP2": 875.6, "CCSD(T)": 877.5, "ZBL": 867.5, "Kr–C": 865.0, "Molière": 1105.4}, {"distance_Å": 0.7, "r²SCAN": 521.0, "LDA": 514.7, "PBE0": 520.7, "ωB97M-V": 521.5, "Hartree–Fock": 528.7, "MP2": 521.0, "CCSD(T)": 522.8, "ZBL": 521.0, "Kr–C": 516.9, "Molière": 687.3}, {"distance_Å": 0.8, "r²SCAN": 305.2, "LDA": 299.8, "PBE0": 305.1, "ωB97M-V": 305.8, "Hartree–Fock": 313.4, "MP2": 304.7, "CCSD(T)": 306.7, "ZBL": 325.3, "Kr–C": 321.2, "Molière": 437.0}, {"distance_Å": 0.9, "r²SCAN": 181.2, "LDA": 176.6, "PBE0": 181.2, "ωB97M-V": 181.8, "Hartree–Fock": 189.6, "MP2": 180.1, "CCSD(T)": 182.6, "ZBL": 209.2, "Kr–C": 205.5, "Molière": 282.5}, {"distance_Å": 1.0, "r²SCAN": 111.0, "LDA": 107.0, "PBE0": 111.1, "ωB97M-V": 111.5, "Hartree–Fock": 119.2, "MP2": 109.9, "CCSD(T)": 112.5, "ZBL": 137.9, "Kr–C": 134.5, "Molière": 185.0}, {"distance_Å": 1.1, "r²SCAN": 68.59, "LDA": 64.85, "PBE0": 68.7, "ωB97M-V": 69.12, "Hartree–Fock": 76.91, "MP2": 67.24, "CCSD(T)": 69.87, "ZBL": 92.84, "Kr–C": 89.56, "Molière": 122.4}, {"distance_Å": 1.2, "r²SCAN": 41.71, "LDA": 38.24, "PBE0": 41.85, "ωB97M-V": 42.25, "Hartree–Fock": 49.94, "MP2": 40.32, "CCSD(T)": 42.91, "ZBL": 63.65, "Kr–C": 60.44, "Molière": 81.62}, {"distance_Å": 1.3, "r²SCAN": 24.68, "LDA": 21.39, "PBE0": 24.84, "ωB97M-V": 25.21, "Hartree–Fock": 32.76, "MP2": 23.11, "CCSD(T)": 25.71, "ZBL": 44.37, "Kr–C": 41.22, "Molière": 54.82}, {"distance_Å": 1.4, "r²SCAN": 13.88, "LDA": 10.74, "PBE0": 14.06, "ωB97M-V": 14.38, "Hartree–Fock": 21.63, "MP2": 12.15, "CCSD(T)": 14.71, "ZBL": 31.4, "Kr–C": 28.36, "Molière": 37.04}, {"distance_Å": 1.5, "r²SCAN": 7.2, "LDA": 4.211, "PBE0": 7.435, "ωB97M-V": 7.71, "Hartree–Fock": 14.31, "MP2": 5.404, "CCSD(T)": 7.877, "ZBL": 22.53, "Kr–C": 19.64, "Molière": 25.16}, {"distance_Å": 1.6, "r²SCAN": 3.299, "LDA": 0.447, "PBE0": 3.574, "ωB97M-V": 3.838, "Hartree–Fock": 9.821, "MP2": 1.637, "CCSD(T)": 3.879, "ZBL": 16.38, "Kr–C": 13.68, "Molière": 17.16}, {"distance_Å": 1.8, "r²SCAN": -0.466, "LDA": -2.982, "PBE0": -0.183, "ωB97M-V": 0.186, "Hartree–Fock": 5.377, "MP2": -0.519, "CCSD(T)": 0.133, "ZBL": 8.957, "Kr–C": 6.724, "Molière": 8.077}, {"distance_Å": 2.0, "r²SCAN": -1.422, "LDA": -3.554, "PBE0": -1.05, "ωB97M-V": -0.667, "Hartree–Fock": 3.48, "MP2": -0.586, "CCSD(T)": -0.906, "ZBL": 5.094, "Kr–C": 3.352, "Molière": 3.849}], "closest_approach": {"about": "The turning point of a head-on collision with that energy in the centre-of-mass frame, by interpolating each method's energies.", "values": [{"energy_eV": 1, "distance_Å": {"r²SCAN": 1.691, "LDA": 1.581, "PBE0": 1.704, "ωB97M-V": 1.725, "MP2": 1.63, "CCSD(T)": 1.726, "ZBL": 2.642, "Kr–C": 2.355, "Molière": 2.37}, "formulas'_errors_in_%_of_r²SCAN's_distance": {"ZBL": 56.2, "Kr–C": 39.3, "Molière": 40.2}, "of_the_methods_but_Hartree–Fock": {"spread_in_%_of_r²SCAN's_distance": 8.6, "against_ZBL": "all stop the atoms closer together"}}, {"energy_eV": 3, "distance_Å": {"r²SCAN": 1.61, "LDA": 1.527, "PBE0": 1.619, "ωB97M-V": 1.629, "MP2": 1.554, "CCSD(T)": 1.63, "ZBL": 2.199, "Kr–C": 2.032, "Molière": 2.068}, "formulas'_errors_in_%_of_r²SCAN's_distance": {"ZBL": 36.6, "Kr–C": 26.2, "Molière": 28.4}, "of_the_methods_but_Hartree–Fock": {"spread_in_%_of_r²SCAN's_distance": 6.5, "against_ZBL": "all stop the atoms closer together"}}, {"energy_eV": 10, "distance_Å": {"r²SCAN": 1.452, "LDA": 1.409, "PBE0": 1.455, "ωB97M-V": 1.459, "Hartree–Fock": 1.595, "MP2": 1.427, "CCSD(T)": 1.463, "ZBL": 1.762, "Kr–C": 1.688, "Molière": 1.743}, "formulas'_errors_in_%_of_r²SCAN's_distance": {"ZBL": 21.4, "Kr–C": 16.3, "Molière": 20.1}, "of_the_methods_but_Hartree–Fock": {"spread_in_%_of_r²SCAN's_distance": 3.7, "against_ZBL": "all stop the atoms closer together"}}, {"energy_eV": 30, "distance_Å": {"r²SCAN": 1.264, "LDA": 1.243, "PBE0": 1.265, "ωB97M-V": 1.267, "Hartree–Fock": 1.321, "MP2": 1.255, "CCSD(T)": 1.271, "ZBL": 1.414, "Kr–C": 1.385, "Molière": 1.454}, "formulas'_errors_in_%_of_r²SCAN's_distance": {"ZBL": 11.9, "Kr–C": 9.6, "Molière": 15.1}, "of_the_methods_but_Hartree–Fock": {"spread_in_%_of_r²SCAN's_distance": 2.2, "against_ZBL": "all stop the atoms closer together"}}, {"energy_eV": 100, "distance_Å": {"r²SCAN": 1.022, "LDA": 1.014, "PBE0": 1.022, "ωB97M-V": 1.023, "Hartree–Fock": 1.04, "MP2": 1.019, "CCSD(T)": 1.025, "ZBL": 1.081, "Kr–C": 1.073, "Molière": 1.15}, "formulas'_errors_in_%_of_r²SCAN's_distance": {"ZBL": 5.8, "Kr–C": 5.0, "Molière": 12.5}, "of_the_methods_but_Hartree–Fock": {"spread_in_%_of_r²SCAN's_distance": 1.1, "against_ZBL": "all stop the atoms closer together"}}, {"energy_eV": 300, "distance_Å": {"r²SCAN": 0.803, "LDA": 0.8, "PBE0": 0.803, "ωB97M-V": 0.804, "Hartree–Fock": 0.809, "MP2": 0.803, "CCSD(T)": 0.804, "ZBL": 0.818, "Kr–C": 0.815, "Molière": 0.886}, "formulas'_errors_in_%_of_r²SCAN's_distance": {"ZBL": 1.8, "Kr–C": 1.4, "Molière": 10.3}, "of_the_methods_but_Hartree–Fock": {"spread_in_%_of_r²SCAN's_distance": 0.5, "against_ZBL": "all stop the atoms closer together"}}, {"energy_eV": 1000, "distance_Å": {"r²SCAN": 0.575, "LDA": 0.574, "PBE0": 0.575, "ωB97M-V": 0.575, "Hartree–Fock": 0.577, "MP2": 0.575, "CCSD(T)": 0.576, "ZBL": 0.574, "Kr–C": 0.573, "Molière": 0.621}, "formulas'_errors_in_%_of_r²SCAN's_distance": {"ZBL": -0.3, "Kr–C": -0.3, "Molière": 7.9}, "of_the_methods_but_Hartree–Fock": {"spread_in_%_of_r²SCAN's_distance": 0.3, "against_ZBL": "all stop the atoms farther apart"}}, {"energy_eV": 3000, "distance_Å": {"r²SCAN": 0.3949, "LDA": 0.3943, "PBE0": 0.3948, "ωB97M-V": 0.3949, "Hartree–Fock": 0.3953, "ZBL": 0.3938, "Kr–C": 0.3941, "Molière": 0.4121}, "formulas'_errors_in_%_of_r²SCAN's_distance": {"ZBL": -0.3, "Kr–C": -0.2, "Molière": 4.4}, "of_the_methods_but_Hartree–Fock": {"spread_in_%_of_r²SCAN's_distance": 0.2, "against_ZBL": "all stop the atoms farther apart"}}]}, "momentum_transfer_cross_section": {"about": "The classical scattering integral of 1 − cos θ over the impact area, at that energy in the centre-of-mass frame, by our own quadrature. A calculated curve counts only where it's positive, so the pair's attraction is left out. The nuclear stopping is the energy that the moving atom loses to one at rest, integrated over the impact area, and so is that area times half its loss in a head-on collision. It's for the elements' mean masses, and leaves out electronic stopping.", "values": [{"energy_eV": 100, "area_Å²": {"r²SCAN": 3.79, "LDA": 3.73, "PBE0": 3.79, "ωB97M-V": 3.8, "MP2": 3.77, "CCSD(T)": 3.82, "ZBL": 4.32, "Kr–C": 4.24, "Molière": 4.8}, "formulas'_errors_in_%_of_r²SCAN's_area": {"ZBL": 14.1, "Kr–C": 11.9, "Molière": 26.7}, "nuclear_stopping": {"Sc on Mo": {"energy_in_the_laboratory_eV": 147, "eV_Å²": {"r²SCAN": 242.0, "ZBL": 276.0}}, "Mo on Sc": {"energy_in_the_laboratory_eV": 313, "eV_Å²": {"r²SCAN": 516.0, "ZBL": 589.0}}}}, {"energy_eV": 300, "area_Å²": {"r²SCAN": 2.4, "LDA": 2.38, "PBE0": 2.4, "ωB97M-V": 2.4, "MP2": 2.4, "CCSD(T)": 2.41, "ZBL": 2.55, "Kr–C": 2.53, "Molière": 2.96}, "formulas'_errors_in_%_of_r²SCAN's_area": {"ZBL": 6.1, "Kr–C": 5.3, "Molière": 23.4}, "nuclear_stopping": {"Sc on Mo": {"energy_in_the_laboratory_eV": 441, "eV_Å²": {"r²SCAN": 460.0, "ZBL": 488.0}}, "Mo on Sc": {"energy_in_the_laboratory_eV": 940, "eV_Å²": {"r²SCAN": 981.0, "ZBL": 1040.0}}}}, {"energy_eV": 1000, "area_Å²": {"r²SCAN": 1.32, "LDA": 1.31, "PBE0": 1.31, "ωB97M-V": 1.32, "MP2": 1.32, "CCSD(T)": 1.32, "ZBL": 1.31, "Kr–C": 1.31, "Molière": 1.55}, "formulas'_errors_in_%_of_r²SCAN's_area": {"ZBL": -0.5, "Kr–C": -0.7, "Molière": 17.6}, "nuclear_stopping": {"Sc on Mo": {"energy_in_the_laboratory_eV": 1469, "eV_Å²": {"r²SCAN": 839.0, "ZBL": 835.0}}, "Mo on Sc": {"energy_in_the_laboratory_eV": 3134, "eV_Å²": {"r²SCAN": 1790.0, "ZBL": 1780.0}}}}, {"energy_eV": 3000, "area_Å²": {"r²SCAN": 0.652, "LDA": 0.65, "PBE0": 0.652, "ωB97M-V": 0.652, "ZBL": 0.646, "Kr–C": 0.647, "Molière": 0.737}, "formulas'_errors_in_%_of_r²SCAN's_area": {"ZBL": -0.8, "Kr–C": -0.7, "Molière": 13.0}, "nuclear_stopping": {"Sc on Mo": {"energy_in_the_laboratory_eV": 4406, "eV_Å²": {"r²SCAN": 1250.0, "ZBL": 1240.0}}, "Mo on Sc": {"energy_in_the_laboratory_eV": 9403, "eV_Å²": {"r²SCAN": 2660.0, "ZBL": 2640.0}}}}]}, "electronic_states": {"about": "In r²SCAN. The screening is the energy as a share of the bare nuclei's repulsion. The spin is the excess of electrons with one spin over those with the other, or 2S. Where S² is well over S(S + 1), the determinant mixes several spin states, and its spin needn't be the true ground state's. Other methods' spins are given where their lowest configuration's differs. A dipole is positive if the second atom's end is. The next configuration's energy is over the lowest's, and is given only where one that was run lies within 1 eV. It has to differ in its numbers of σ, π, δ or φ electrons, or of doubly filled orbitals.", "values": [{"distance_Å": 0.25, "screening": 0.182, "electrons": "25 σ, 26 π, 12 δ", "spin": 3, "S²": 3.76, "highest_filled_level_eV": -5.71, "dipole_D": 2.0, "starts_tried": 13}, {"distance_Å": 0.3, "screening": 0.145, "electrons": "25 σ, 26 π, 12 δ", "spin": 3, "S²": 3.76, "highest_filled_level_eV": -5.98, "dipole_D": 1.47, "starts_tried": 19}, {"distance_Å": 0.35, "screening": 0.115, "electrons": "27 σ, 26 π, 10 δ", "spin": 5, "S²": 8.75, "highest_filled_level_eV": -5.12, "dipole_D": -0.74, "starts_tried": 18}, {"distance_Å": 0.4, "screening": 0.0911, "electrons": "27 σ, 26 π, 10 δ", "spin": 5, "S²": 8.75, "highest_filled_level_eV": -4.15, "dipole_D": -1.88, "spin_in_other_methods": {"ωB97M-V": 3, "MP2": 3, "CCSD(T)": 3}, "next_configuration_eV": 0.17, "starts_tried": 20}, {"distance_Å": 0.45, "screening": 0.0735, "electrons": "27 σ, 28 π, 8 δ", "spin": 1, "S²": 0.76, "highest_filled_level_eV": -5.13, "dipole_D": -1.73, "starts_tried": 10}, {"distance_Å": 0.5, "screening": 0.0602, "electrons": "27 σ, 28 π, 8 δ", "spin": 1, "S²": 0.76, "highest_filled_level_eV": -4.15, "dipole_D": -2.38, "starts_tried": 7}, {"distance_Å": 0.6, "screening": 0.0414, "electrons": "27 σ, 28 π, 8 δ", "spin": 1, "S²": 0.75, "highest_filled_level_eV": -3.71, "dipole_D": -2.14, "starts_tried": 6}, {"distance_Å": 0.7, "screening": 0.0287, "electrons": "27 σ, 28 π, 8 δ", "spin": 1, "S²": 0.75, "highest_filled_level_eV": -3.58, "dipole_D": -1.83, "starts_tried": 6}, {"distance_Å": 0.8, "screening": 0.0192, "electrons": "27 σ, 28 π, 8 δ", "spin": 1, "S²": 0.75, "highest_filled_level_eV": -3.6, "dipole_D": -1.11, "starts_tried": 6}, {"distance_Å": 0.9, "screening": 0.0128, "electrons": "27 σ, 28 π, 8 δ", "spin": 1, "S²": 0.76, "highest_filled_level_eV": -4.56, "dipole_D": 0.83, "starts_tried": 7}, {"distance_Å": 1.0, "screening": 0.00874, "electrons": "27 σ, 28 π, 8 δ", "spin": 1, "S²": 0.75, "highest_filled_level_eV": -5.15, "dipole_D": 1.04, "next_configuration_eV": 0.2, "starts_tried": 10}, {"distance_Å": 1.1, "screening": 0.00594, "electrons": "28 σ, 28 π, 7 δ", "spin": 1, "S²": 0.75, "highest_filled_level_eV": -4.89, "dipole_D": 0.91, "next_configuration_eV": 0.04, "starts_tried": 16}, {"distance_Å": 1.2, "screening": 0.00394, "electrons": "28 σ, 28 π, 7 δ", "spin": 1, "S²": 0.75, "highest_filled_level_eV": -4.25, "dipole_D": 0.4, "next_configuration_eV": 0.77, "starts_tried": 14}, {"distance_Å": 1.3, "screening": 0.00253, "electrons": "28 σ, 28 π, 7 δ", "spin": 1, "S²": 0.75, "highest_filled_level_eV": -3.41, "dipole_D": -0.23, "starts_tried": 14}, {"distance_Å": 1.4, "screening": 0.00153, "electrons": "28 σ, 28 π, 7 δ", "spin": 1, "S²": 0.75, "highest_filled_level_eV": -2.86, "dipole_D": -0.83, "spin_in_other_methods": {"Hartree–Fock": 3}, "starts_tried": 14}, {"distance_Å": 1.5, "screening": 0.00085, "electrons": "28 σ, 28 π, 7 δ", "spin": 1, "S²": 0.75, "highest_filled_level_eV": -2.52, "dipole_D": -1.35, "spin_in_other_methods": {"Hartree–Fock": 3}, "next_configuration_eV": 0.59, "starts_tried": 14}, {"distance_Å": 1.6, "screening": 0.000416, "electrons": "28 σ, 28 π, 7 δ", "spin": 1, "S²": 0.76, "highest_filled_level_eV": -2.33, "dipole_D": -1.78, "spin_in_other_methods": {"PBE0": 3, "Hartree–Fock": 3}, "next_configuration_eV": 0.09, "starts_tried": 16}, {"distance_Å": 1.8, "screening": -6.6e-05, "electrons": "29 σ, 28 π, 6 δ", "spin": 3, "S²": 3.82, "highest_filled_level_eV": -3.67, "dipole_D": -2.42, "spin_in_other_methods": {"MP2": 1}, "next_configuration_eV": 0.73, "starts_tried": 21}, {"distance_Å": 2.0, "screening": -0.000224, "electrons": "29 σ, 28 π, 6 δ", "spin": 3, "S²": 4.05, "highest_filled_level_eV": -3.98, "dipole_D": -1.88, "spin_in_other_methods": {"MP2": 1}, "next_configuration_eV": 0.72, "starts_tried": 27}]}, "convergence_with_the_basis": [{"distance_Å": 0.4, "r²SCAN_eV": {"double_zeta": 2916.9, "triple_zeta": 2893.3, "quadruple_zeta": 2890.6}, "triple_over_quadruple_in_%": 0.1}, {"distance_Å": 0.8, "r²SCAN_eV": {"double_zeta": 309.8, "triple_zeta": 305.2, "quadruple_zeta": 304.2}, "triple_over_quadruple_in_%": 0.3}, {"distance_Å": 1.3, "r²SCAN_eV": {"double_zeta": 25.89, "triple_zeta": 24.68, "quadruple_zeta": 24.48}, "triple_over_quadruple_in_%": 0.9}, {"distance_Å": 1.6, "r²SCAN_eV": {"double_zeta": 3.71, "triple_zeta": 3.299, "quadruple_zeta": 3.252}, "triple_over_quadruple_in_%": 1.4}], "against_VASP": {"about": "How close VASP's PAW files can come. These are other runs than those above: r²SCAN without spin and with Fermi smearing of 0.3 eV, for the pair and its atoms, so that both codes treat spin and occupations alike. The values are free energies. VASP had its PBE-made files, a cubic box of 11 Å and the stated cutoff. Its error is against PySCF with all electrons, and includes those of its frozen cores, its overlapping spheres, its cutoff and its box, and that of PySCF's basis. The box's reached 3.5% in tests with Cs, at 3 eV. VASP's error is given as a percentage only where the all-electron repulsion is over 3 eV. A null is a run that didn't converge or finish, as VASP's may not where its spheres overlap far.", "values": [{"distance_Å": 0.9, "all_electrons_eV": 177.5, "VASP_eV": {"Sc and Mo at 400 eV": 26.52, "Sc_sv and Mo_pv at 400 eV": 237.3, "Sc_sv_GW and Mo_sv_GW at 900 eV": 194.0}, "error_in_%": {"Sc and Mo at 400 eV": -85.1, "Sc_sv and Mo_pv at 400 eV": 33.7, "Sc_sv_GW and Mo_sv_GW at 900 eV": 9.3}}, {"distance_Å": 1.0, "all_electrons_eV": 107.1, "VASP_eV": {"Sc and Mo at 400 eV": 15.3, "Sc_sv and Mo_pv at 400 eV": 145.3, "Sc_sv_GW and Mo_sv_GW at 900 eV": 115.5}, "error_in_%": {"Sc and Mo at 400 eV": -85.7, "Sc_sv and Mo_pv at 400 eV": 35.6, "Sc_sv_GW and Mo_sv_GW at 900 eV": 7.9}}, {"distance_Å": 1.1, "all_electrons_eV": 64.41, "VASP_eV": {"Sc and Mo at 400 eV": 7.45, "Sc_sv and Mo_pv at 400 eV": 84.98, "Sc_sv_GW and Mo_sv_GW at 900 eV": 68.26}, "error_in_%": {"Sc and Mo at 400 eV": -88.4, "Sc_sv and Mo_pv at 400 eV": 31.9, "Sc_sv_GW and Mo_sv_GW at 900 eV": 6.0}}, {"distance_Å": 1.2, "all_electrons_eV": 37.81, "VASP_eV": {"Sc and Mo at 400 eV": 1.945, "Sc_sv and Mo_pv at 400 eV": 48.08, "Sc_sv_GW and Mo_sv_GW at 900 eV": 39.3}, "error_in_%": {"Sc and Mo at 400 eV": -94.9, "Sc_sv and Mo_pv at 400 eV": 27.2, "Sc_sv_GW and Mo_sv_GW at 900 eV": 4.0}}, {"distance_Å": 1.3, "all_electrons_eV": 20.83, "VASP_eV": {"Sc and Mo at 400 eV": -1.835, "Sc_sv and Mo_pv at 400 eV": 25.94, "Sc_sv_GW and Mo_sv_GW at 900 eV": 21.35}, "error_in_%": {"Sc and Mo at 400 eV": -108.8, "Sc_sv and Mo_pv at 400 eV": 24.5, "Sc_sv_GW and Mo_sv_GW at 900 eV": 2.5}}, {"distance_Å": 1.4, "all_electrons_eV": 10.01, "VASP_eV": {"Sc and Mo at 400 eV": -4.279, "Sc_sv and Mo_pv at 400 eV": 12.47, "Sc_sv_GW and Mo_sv_GW at 900 eV": 10.13}, "error_in_%": {"Sc and Mo at 400 eV": -142.7, "Sc_sv and Mo_pv at 400 eV": 24.5, "Sc_sv_GW and Mo_sv_GW at 900 eV": 1.2}}, {"distance_Å": 1.5, "all_electrons_eV": 3.293, "VASP_eV": {"Sc and Mo at 400 eV": -5.638, "Sc_sv and Mo_pv at 400 eV": 4.481, "Sc_sv_GW and Mo_sv_GW at 900 eV": 3.269}, "error_in_%": {"Sc and Mo at 400 eV": -271.2, "Sc_sv and Mo_pv at 400 eV": 36.1, "Sc_sv_GW and Mo_sv_GW at 900 eV": -0.7}}, {"distance_Å": 1.6, "all_electrons_eV": -0.701, "VASP_eV": {"Sc and Mo at 400 eV": -6.219, "Sc_sv and Mo_pv at 400 eV": 0.025, "Sc_sv_GW and Mo_sv_GW at 900 eV": -0.745}}, {"distance_Å": 1.8, "all_electrons_eV": -4.045, "VASP_eV": {"Sc and Mo at 400 eV": -6.136, "Sc_sv and Mo_pv at 400 eV": -3.602, "Sc_sv_GW and Mo_sv_GW at 900 eV": -4.066}}, {"distance_Å": 2.0, "all_electrons_eV": -4.695, "VASP_eV": {"Sc and Mo at 400 eV": -5.539, "Sc_sv and Mo_pv at 400 eV": -4.488, "Sc_sv_GW and Mo_sv_GW at 900 eV": -4.705}}, {"distance_Å": 2.2, "all_electrons_eV": -4.563, "VASP_eV": {"Sc and Mo at 400 eV": -4.931, "Sc_sv and Mo_pv at 400 eV": -4.484, "Sc_sv_GW and Mo_sv_GW at 900 eV": -4.567}}]}, "notes_on_the_results": {"doubts": ["At 1.8, 2 Å a coupled-cluster amplitude is over 0.25, so one determinant describes the pair poorly, and MP2 and CCSD(T) are less sure there.", "At 1.3, 1.4, 1.5, 1.6 Å MP2 is over 1.5 eV and over 10% from CCSD(T), so its second order isn't enough there."]}, "run_times": ["a free atom's levels in PySCF, in r²SCAN and then Hartree–Fock, to choose its frozen core, 2 runs (1 atoms): 10 to 15 s each on 16 vCPUs (AMD EPYC).", "all-electron runs of a free atom in PySCF: a search of its configurations in r²SCAN, and then LDA, PBE0, ωB97M-V, Hartree–Fock, MP2 and CCSD(T), 2 runs (1 atoms): 42 to 226 s each on 16 vCPUs (AMD EPYC).", "all-electron runs of the pair at each distance in PySCF: a search of its configurations in r²SCAN, and then LDA, PBE0, ωB97M-V, Hartree–Fock, MP2 and CCSD(T) (2 atoms): 6,802 s on 32 vCPUs (AMD EPYC).", "a search of the pair's configurations, in all-electron Hartree–Fock in PySCF (2 atoms): 1,805 s on 16 vCPUs (Intel Xeon).", "all-electron runs of a free atom in PySCF, from each high-spin filling of its s and d orbitals: r²SCAN, LDA, PBE0, ωB97M-V, Hartree–Fock, MP2 and CCSD(T), 2 runs (1 atoms): 57 to 265 s each on 16 vCPUs (AMD EPYC, Intel Xeon).", "all-electron r²SCAN single points without spin in PySCF, of the pair and its atoms (2 atoms): 222 s on 16 vCPUs (AMD EPYC)."]}